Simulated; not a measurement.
{"formula": "Li3P7", "space_group": "P2_12_12_1", "property": "point defect", "of": {"defect": "S on P's site", "site": ["P", "4a", 0.0334, 0.9298, 0.2343]}, "method": {"name": "HSE06 supercell at one k-point, with the atoms held where r²SCAN left them after a search in PBEsol, and corrected for its size", "program": "VASP 6.6.1, with our DFT code for the band gap and the permittivities, and pydefect 0.10.1 for the correction"}, "notes": ["Only the nearest neighbours are listed, so longer bonds may be left out.", "The remaining notes are on the crystal's structure and ground state.", "The gap in r²SCAN is typically 20 to 30% too narrow, by our tests."], "caution": "Some of these results are doubtful; see the notes after them.", "values": {"host_band_gap_eV": 2.54, "stable_charges": [1, -1], "transition_levels": [{"charges": "+1/-1", "above_valence_band_eV": 1.47, "below_conduction_band_eV": 1.07}]}, "structure": {"cell": {"a": 7.625, "b": 9.831, "c": 10.536}, "sites": [["Li", "4a", 0.0703, 0.0255, 0.0147], ["Li", "4a", 0.0977, 0.801, 0.8093], ["Li", "4a", 0.1508, 0.6929, 0.3161], ["P", "4a", 0.0334, 0.9298, 0.2343], ["P", "4a", 0.0339, 0.9436, 0.566], ["P", "4a", 0.0945, 0.6334, 0.0048], ["P", "4a", 0.1265, 0.2816, 0.0046], ["P", "4a", 0.1366, 0.0483, 0.3882], ["P", "4a", 0.1841, 0.4287, 0.6178], ["P", "4a", 0.218, 0.3747, 0.1805]], "relaxed_in": "r²SCAN", "starting_structure": "a calculated one from the Materials Project"}, "ground_state": {"method": "r²SCAN", "program": "our DFT code", "energy_above_hull_meV_per_atom": 3, "magnetic_order": "none"}, "notes_on_the_results": {"notes": ["Charges from +1 to −1 were calculated, in a supercell of 80 atoms whose images lie 12.4 Å apart. There, at one mean-value k-point, away from Γ, VASP relaxed 14 defect structures with PBEsol, and then, with r²SCAN, the best at each charge that the defect held. A relaxation stops, often at its first step in the second functional, once it is predicted to gain under 4 meV more in the first or 8 meV in the second, and that gain is counted. One that runs out of steps may have up to 50 meV left. The size correction (after Kumagai and Oba) uses a static permittivity of 9.1 to 10.4 by axis. Of three sites it is on the one that is lowest at a charge of +1, by 0.69 and 1.04 eV in PBEsol. Its other charges were started only there, and on another site its levels may differ. Of the seven sites that P has, only three were calculated.", "VASP then ran HSE06 on three of the defect's structures and on the perfect cell, with the atoms held. Those are the states that were stable in r²SCAN or might become so, and the hybrid hasn't tested any other charge. The valence-band top is the perfect cell's highest level, moved by r²SCAN's step from its k-point to the true top, and the gap of 2.5 eV is HSE06's by our DFT code.", "As the Fermi level rises through the gap, the defect's charge goes from +1 to −1. (+1/−1) lies 1.47 eV above the valence-band top and 1.07 eV below the conduction-band bottom. It takes more than one electron at once (negative U), and there the charge 0 lies 0.14 eV higher.", "Counting from the valence-band top, the study from r²SCAN's energies, in the same gap, has (+1/−1) at 1.46 eV.", "At a charge of +1, it has 2 P at 2.11 to 2.19 Å and 1 Li at 2.57 Å, where P had 2 P at 2.15 to 2.18 Å and 1 Li at 2.51 Å. At a charge of −1, it has 1 P at 2.13 Å and 3 Li at 2.49 to 2.53 Å, where P had 2 P at 2.15 to 2.18 Å and 2 Li at 2.51 to 2.64 Å (of which 1 P is now 3.44 Å away), and lies 1.3 Å off the site.", "HSE06 often makes so wide a gap too narrow, by a few tenths of an eV or, in the widest, by over 2 eV, so levels may lie further from one edge or both than is given, and one just inside the true gap may be missed."], "on_the_method": {"known_error": "Twenty donors' levels were 0.13 eV from measured ones on average, but the eight deeper than 0.1 eV were 0.3 off and the worst 1.2."}}, "run_times": {"this_property": ["Our DFT code, r²SCAN single point (40 atoms, 3×3×3 k-mesh): 8 s on 16 vCPUs (AMD EPYC).", "Our DFT code, HSE06 single point with band energies (40 atoms, 3×3×3 k-mesh, bands at 3 k-points): 4.7 min on 32 vCPUs (AMD EPYC).", "Our DFT code, r²SCAN single point with band energies (40 atoms, 36 k-points, bands at 4 k-points): 13 s on 16 vCPUs (AMD EPYC).", "Our DFT code, r²SCAN DFPT Γ-point phonons, permittivity and Born charges with their ground state (40 atoms, 24 k-points, further k-points of its own for the field's response): 3.8 min on 16 vCPUs (AMD EPYC).", "pydefect, finite-size charge corrections, 15 runs: 2 to 3 s each on 4 vCPUs (AMD EPYC), summing to 33 s.", "Its runs, timed or not, include those on the perfect crystal, and the semilocal search for the defect's structures."]}}